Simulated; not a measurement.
{"formula": "Sr2Au6Si3", "space_group": "P-62m", "property": "relaxed structure and formation energy", "method": {"name": "r²SCAN", "program": "our DFT code", "known_error": "On alloys and other crystals with few anions or none in our tests, it missed measured formation enthalpies by 0.05 eV per atom and volumes by 1.5% on average. Its competing phases and elements may have used any of our builds. Put on one zero, their energies agreed within 0.13 meV per atom in nine of ten, but about one magnetic run in fifty ended in another state."}, "notes": ["A learned potential took the relaxation's first steps, and DFT finished it. No distortion of lower symmetry was looked for, except any that an order of spins or orbitals brings, so the crystal may be unstable against one.", "The values with spin–orbit coupling rest on a further run, with no atom moved. All the others leave it out. In our tests on six compounds, our DFT code and VASP differed by 0.01 eV per atom on average in the coupling's effect on the formation energy.", "The hull is built from a list of measured and predicted phases of these elements, in the same method. Most of those were relaxed by a learned potential and then loosely by DFT, which in a few left the potential's cell as it was.", "In our tests the cohesive energies of 22 transition metals missed by 0.4 eV per atom on average, and a compound carries its elements' errors in proportion.", "The states at the Fermi level are averaged over about 0.1 eV.", "A label such as Au1 counts that element's sites, in the structure's order.", "The formation energy is relative to fcc Sr (ferromagnetic in r²SCAN, unlike the real metal; the moments lower that metal by about 8 meV per Sr atom), fcc Au and diamond Si.", "Our list of phases has no other structure of this formula, so none was compared."], "values": {"formation_energy_eV_per_atom": -0.518, "energy_above_hull_meV_per_atom": 33, "cohesive_energy_eV_per_atom": 3.98, "band_gap_eV": 0.0, "states_at_fermi_level_per_eV_per_atom": 0.46, "unenhanced_sommerfeld_coefficient_mJ_per_K2_per_mol_of_atoms": 1.08, "density_g_per_cm3": 10.47, "volume_Å3_per_atom": 20.77, "magnetic_order": "none", "formation_energy_with_spin_orbit_eV_per_atom": -0.532, "band_gap_with_spin_orbit_eV": 0.0, "states_at_fermi_level_with_spin_orbit_per_eV_per_atom": 0.44, "dimensions_of_bonding": 3, "is_polar": false, "nearest_neighbours_Å": {"Au–Si": 2.45, "Sr–Au": 3.15}, "neighbours": {"Sr": "9 Au (3 at 3.15 and 6 at 3.40 Å) and 6 Si at 3.36 Å", "Au1": "2 Si at 2.45 Å (130° apart), 6 Au (2 at 2.82 and 4 at 3.15 Å) and 2 Sr at 3.15 Å", "Au2": "3 Si (1 at 2.49 and 2 at 2.61 Å), 4 Au at 3.15 Å and 4 Sr at 3.40 Å", "Si": "5 Au (2 at 2.45, 1 at 2.49 and 2 at 2.61 Å) and 4 Sr at 3.36 Å"}, "lowest_mixture_of_other_formulas": [{"formula": "SrAu3Si", "space_group": "P4/nmm", "share_of_atoms": 0.909, "formation_energy_eV_per_atom": -0.606, "structure_is_by_analogy": true}, {"formula": "Si", "share_of_atoms": 0.091}], "energy_above_that_mixture_meV_per_atom": 33}, "structure": {"cell": {"a": 7.71, "c": 4.439}, "sites": [["Sr", "2c", "1/3", "2/3", 0], ["Au", "3f", 0.2115, 0, 0], ["Au", "3g", 0.6696, 0, 0.5], ["Si", "3g", 0.347, 0, 0.5]], "relaxed_in": "r²SCAN", "before_relaxation": {"source": "a calculated one from the Alexandria database", "space_group": "P-62m", "cell": {"a": 7.757, "c": 4.519}, "sites": [["Sr", "2c", "1/3", "2/3", 0], ["Au", "3f", 0.2147, 0, 0], ["Au", "3g", 0.6682, 0, 0.5], ["Si", "3g", 0.3446, 0, 0.5]]}}, "notes_on_the_results": {"notes": ["The relaxed crystal is itself among the listed phases, one from Alexandria.", "No lower state came from starting with parallel or opposed spins."]}, "run_times": {"relaxation_and_ground_state": ["The learned potential PET-MAD, first guess at the structure, which DFT may not use (11 atoms): 15 s on 4 vCPUs (AMD EPYC).", "Our DFT code, r²SCAN single point, 7 runs (11 atoms): from 12 s (200 k-points, light settings) to 28 s (200 k-points, spin-polarised, light settings) on 4 vCPUs (AMD EPYC), summing to 2.4 min.", "Our DFT code, r²SCAN single point, 5 runs (spin-polarised, light settings): from 13 s (11 atoms, 200 k-points) to 33 s (22 atoms, 144 k-points) on 16 vCPUs (AMD EPYC), summing to 1.9 min.", "Our DFT code, r²SCAN relaxation, 2 runs (11 atoms, 5 steps): 11 s (225 k-points) and 16 s (539 k-points) on 16 vCPUs (AMD EPYC).", "Our DFT code, r²SCAN single point with band energies (11 atoms, 225 k-points, bands at 116 k-points): 18 s on 16 vCPUs (AMD EPYC).", "Our DFT code, r²SCAN single point with density of states (11 atoms, 112 k-points, 896-point k-mesh for the density of states): 32 s on 4 vCPUs (AMD EPYC).", "Our DFT code, r²SCAN+SOC single point with density of states (11 atoms, 112 k-points, 896-point k-mesh for the density of states): 30 s on 16 vCPUs (AMD EPYC).", "Together these used 63 vCPU-minutes."]}}